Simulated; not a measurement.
{"formula": "Sc6IrCu2", "space_group": "Immm", "property": "optical response and colour of a metal", "method": {"name": "r²SCAN", "program": "dft", "known_error": "In our tests on 21 metals, its reflectance near 633 nm missed the measured one by 4 percentage points in the median, but by 19 to 28 in copper, TiN and AuAl₂, and in an earlier test by 38 in VN."}, "notes": ["The spectrum is that of independent particles, without local fields or spin–orbit coupling. The free electrons' damping isn't calculated, but taken as 0.1 eV. The transitions between bands are smeared by 0.1 eV, and their lifetimes, which would smooth peaks and dips, are left out.", "A reflectance is a flat surface's at normal incidence, and the colour is that of its mirror reflection in daylight. They and ε are means over polarisations. The film is free-standing and has that mean ε, and the sunlight is AM1.5G. The sphere is far smaller than the wavelength, and a value for a range is a mean over photon energy.", "r²SCAN puts the filled d bands of Cu too high, so any transitions from them begin too low, in a true metal by some tenths of an eV.", "The lowest plasmon is taken as the first energy at which ε₁ rises through zero with an ε₂ under 2, or under 5 if that zero is sharp. The strongest peak of energy loss can lie far higher. Over 8 eV ε₁ often grazes zero, so the plasmon can be many eV wide, and another zero could have counted. Its energy hasn't been tested against measurement."], "structure": {"cell": {"a": 8.808, "b": 8.756, "c": 9.07}, "sites": [["Sc", "8l", 0, 0.3284, 0.2807], ["Sc", "8m", 0.179, 0, 0.2603], ["Sc", "8n", 0.1907, 0.2549, 0], ["Ir", "2a", 0, 0, 0], ["Ir", "2d", 0.5, 0, 0.5], ["Cu", "4e", 0.3588, 0, 0], ["Cu", "4h", 0, 0.1295, 0.5]], "relaxed_in": "r²SCAN", "starting_structure": "a calculated one from the Alexandria database"}, "values": {"unscreened_plasma_energy_of_free_electrons_eV": 1.79, "least_unscreened_plasma_energy_over_polarisations_eV": 1.49, "polarisation_of_plasmon_and_onset": "along b", "lowest_plasmon_eV": 12.75, "interband_onset_eV": null, "reflectance_percent": {"450 nm": 46, "550 nm": 55, "633 nm": 56, "650 nm": 56}, "permittivity_at_633_nm": {"ε1": -1.3, "ε2": 21}, "interband_ε2": {"0.5 eV": 57, "0.75 eV": 43, "1 eV": 32, "1.25 eV": 25, "1.5 eV": 26, "2 eV": 21, "3 eV": 10, "5 eV": 7.5}, "plasmonic_quality_−ε1/ε2_at_633_nm": 0.06, "colour_CIELAB": {"L*": 79, "a*": -2, "b*": 8, "C*": 8}, "sunlight_absorbed_by_an_opaque_piece_percent": 44, "daylight_through_a_10_nm_film_percent": 26, "width_of_hyperbolic_range_eV": 0.0, "absorption_of_a_small_sphere_in_water_um2_per_um3": {"400 to 700 nm": 19, "700 to 1350 nm": 5.2}, "mean_interband_ε2_from_800_to_2500_nm": 35}, "ground_state": {"method": "r²SCAN", "program": "dft", "energy_above_hull_meV_per_atom": 47, "magnetic_order": "none"}, "notes_on_the_results": {"notes": ["The free electrons' plasma energy is 1.79 eV (1.5 along a, 1.9 along b and 1.9 along c). The plasmon is given for light polarised along b, where the crystal conducts best. That polarisation's ε₁ first rises through zero at 0.85 eV, but with an ε₂ of 34 that is too damped to count as a plasmon. The lowest zero that is sharp, or has little loss, is the plasmon at 12.75 eV.", "For light polarised along b, the ε₂ of the transitions between bands is already over 1 at 0.3 eV, the lowest energy that is looked at, so no onset is given. A clear window, in which it stays under 1 just above the plasmon, is looked for only where the plasmon lies under 5 eV.", "At 633 nm, depending on the polarisation, it reflects 54% along a, 56% along b and 57% along c, a contrast of 3 points.", "The absorption of a small sphere of it in water has no strong, clear peak between 0.5 and 5 eV, but rises to 70 μm² per μm³ by 5 eV. The sphere's plasmon needs ε₁ near −3.5 and a small ε₂.", "From 0.3 eV, the lowest energy that is looked at, to 1.27 eV, ε₁ is negative for one polarisation and positive for another, and that is the widest of several such stretches. But to count as hyperbolic it has to be larger in size than ε₂ in both, and no such range is 0.05 eV wide. Within that stretch it comes nearest at 0.47 eV, where ε is 22 + 67i along a, −14 + 69i along b and −17 + 52i along c."]}, "run_times": {"this_property": ["r²SCAN single point with independent-particle optics (18 atoms, 192 k-points, 48-point k-mesh for the optics, 293 bands, k·p interpolation between the k-points): 2.1 min on 16 vCPUs (Intel Xeon)."]}}